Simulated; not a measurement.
{"formula": "Hf5S8", "space_group": "C2/m", "property": "surface energy and work function", "of": {"face": "(1 1 -1)", "termination": "2 S, with 2 Hf at 0.25 Å beneath it as cut"}, "method": {"name": "r²SCAN on a slab", "program": "dft", "known_error": "In our r²SCAN tests, work functions were 0.2 eV too low on average and up to 0.7 (37 faces of 16 crystals), and five elements' mean surface energies within 21% of measurement; compounds' are untested."}, "notes": ["The surface stress is rough: in our test on one face of a metal, it went from 0.8 to 1.9 N/m with the mesh and the thickness.", "The cut breaks 8.2 Hf–S (2.58 to 2.59 Å) bonds per nm², for the two new faces together.", "The slab is bare and stoichiometric. A learned potential (PET-OMat) chose its cut and starting positions, from which r²SCAN relaxed it. A reconstruction may have been missed, and no other thickness was tried.", "The values leave out spin–orbit coupling."], "values": {"surface_energy_J_per_m2": 0.5, "work_function_eV": 3.94, "tensile_surface_stress_averaged_over_directions_N_per_m": 0.5, "outer_atoms_move_out_from_slab_middle_A": {"S": 0.09}}, "structure": {"cell": {"a": 12.107, "b": 7.203, "c": 8.622, "beta": 133.84}, "sites": [["Hf", "2a", 0, 0, 0], ["Hf", "4h", 0, 0.2611, 0.5], ["Hf", "4i", 0.2586, 0, 0.0077], ["S", "4i", 0.0353, 0, 0.3305], ["S", "4i", 0.4574, 0, 0.6657], ["S", "8j", 0.2084, 0.2478, 0.1707]], "relaxed_in": "r²SCAN", "starting_structure": "a guess, made by putting other elements into another crystal's structure, and relaxing or resizing it with learned potentials", "slab": {"atoms": 26, "thickness_A": 11.1, "surface_cell": {"a": 7.04, "b": 7.19, "gamma": 104.3}}}, "ground_state": {"method": "r²SCAN", "program": "dft", "energy_above_hull_meV_per_atom": 29, "magnetic_order": "none"}, "notes_on_the_results": {"notes": ["The remaining notes are on the crystal's structure and ground state.", "The crystal lies 29 meV per atom above another structure of this formula, one built by analogy with a form of InHf₄S₈, in space group R-3m."]}, "run_times": {"this_property": ["The learned potential PET-OMat, first guess at the structure, which DFT may not use (13 atoms): 7 s on 4 vCPUs (Intel Xeon).", "The learned potential PET-OMat, screening and relaxations of candidate slabs, 3 runs (at most 112 atoms): from 58 s (1 face) to 4.7 min (13 faces) on 16 vCPUs, summing to 7.0 min.", "r²SCAN relaxation in a fixed cell, 4 runs (cell with vacuum): from 33 s (26 atoms, 36 k-points, 6 steps) to 1.8 min (52 atoms, 18 k-points, 7 steps) on 16 vCPUs (AMD EPYC), summing to 4.2 min.", "r²SCAN single point, 8 runs: from 27 s (13 atoms, 704 k-points) to 1.8 min (52 atoms, 40 k-points, cell with vacuum) on 16 vCPUs, summing to 8.0 min.", "Together these used 5.1 vCPU-hours.", "These runs were for 4 cuts of its faces together."]}}